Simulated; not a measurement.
{"formula": "Sr2TcO3N", "space_group": "Cmcm", "property": "band gap", "method": {"name": "HSE06, without phonons or spin–orbit coupling", "program": "dft", "known_error": "In our one test on a magnet of a 4d or 5d metal HSE06's gap was about 2 eV wider than the measured one, and in 44 magnetic insulators of 3d metals it missed by 0.7 eV on average."}, "notes": ["Whether the gap is direct is judged in the zone of the magnetic cell, which is twice as large as the crystal's primitive cell and folds its bands.", "An atomic sphere holds only a third to three quarters of a 4d or 5d ion's spin.", "The remaining notes are on the crystal's structure and ground state.", "r²SCAN can choose the wrong magnetic order, or give one to a crystal that really has none."], "caution": "Some of these results are doubtful; see the notes after them.", "structure": {"cell": {"a": 12.795, "b": 5.509, "c": 5.484}, "sites": [["Sr", "8g", 0.1468, 0.2286, 0.25], ["Tc", "4c", 0, 0.7209, 0.25], ["O", "4a", 0, 0, 0], ["O", "8g", 0.1615, 0.7524, 0.25], ["N", "4b", 0, 0.5, 0]], "relaxed_in": "r²SCAN", "starting_structure": "a guess, made by putting other elements into another crystal's structure, and relaxing or resizing it with learned potentials"}, "values": {"band_gap_eV": 1.02, "gap_type": "indirect, but nearly direct", "least_direct_gap_eV": 1.04, "sizes_of_the_largest_moments_within_atomic_spheres_μB": {"Tc": 0.75, "N": 0.3}}, "ground_state": {"method": "r²SCAN", "program": "dft", "energy_above_hull_meV_per_atom": 0, "band_gap_eV": 0.17, "magnetic_order": "antiferromagnetic"}, "notes_on_the_results": {"notes": ["HSE06 can hold up moments and open a false gap in a compound of a 4d or 5d metal that is really a metal, as many ruthenates and molybdates are.", "The remaining notes are on the crystal's structure and ground state.", "In its magnetic order, a distortion strains the crystal by up to 0.6%, which is averaged out in the structure that is given."]}, "run_times": {"this_property": ["HSE06 single point with band energies, 2 runs (28 atoms, 18 k-points, spin-polarised): 3.0 min (bands at 9 k-points) and 3.2 min (bands at 7 k-points) on 16 vCPUs (Intel Xeon)."]}}